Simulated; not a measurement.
{"formula": "NiIr4Ga5", "space_group": "P4/mmm", "property": "orbital make-up of the electronic states", "method": {"name": "r²SCAN, with Löwdin's projections of the states", "program": "our DFT code", "known_error": "In our tests on 61 crystals, our DFT code and VASP agreed within 0.05 eV on a centre and 1 point on a share nine times in ten, but another choice of orbitals often changes a share by 10 to 60% of itself, and typically moves a centre by 0.1 eV, or by 0.3 for an early metal's d and 0.7 for a metal's p."}, "notes": ["Our DFT code projects the states on free atoms' orbitals, made orthogonal by Löwdin's method, and our own script averages over energy, so counts and shares are approximate.", "A shell's centre is the mean energy of the middle 80% of its filled states, over all its element's atoms, and its marks are the means around their 10% and 90% points. Its count includes its share of the bonds, so a formally empty shell has one too.", "Energies are from the Fermi level, and states are counted down to −12 eV, or −17 for Ga 4s and Ga 4p. A shell may have gaps between its marks, so its centre is a mean and needn't be a level. Weight in a distant band can pull a mark far out, and the centre too.", "Densities of states are of both spins, and are converged to about 5%, except beside narrow peaks and in dips. Those at the Fermi level are averaged over about 0.1 eV, so beside a steep edge they take in its tail.", "The rest of the states lies in shells that aren't named, such as most elements' outer s, or in no orbital, as between the atoms. Most metals' empty p shells aren't projected on, so their neighbours' counts and shares take in part of that weight.", "These states are calculated without spin–orbit coupling, which would split Ir 5d."], "values": {"filled_shells": {"Ni 3d": {"electrons_per_atom": 8.9, "centre_eV": -2.18, "lower_mark_eV": -3.9, "upper_mark_eV": -1.0}, "Ir 5d": {"electrons_per_atom": 8.1, "centre_eV": -3.63, "lower_mark_eV": -6.5, "upper_mark_eV": -1.7}, "Ga 4s": {"electrons_per_atom": 1.0, "centre_eV": -8.58, "lower_mark_eV": -11.3, "upper_mark_eV": -4.6}, "Ga 4p": {"electrons_per_atom": 2.2, "centre_eV": -5.44, "lower_mark_eV": -9.8, "upper_mark_eV": -1.9}}, "states_at_the_fermi_level_per_eV_per_atom": 0.35, "mean_states_per_eV_per_atom_in_ranges_from_the_fermi_level": {"−1.5 to 0 eV": 0.31, "−0.3 to 0 eV": 0.34, "0 to 0.3 eV": 0.36, "0 to 1.5 eV": 0.43}, "shares_at_the_fermi_level_percent": {"Ir 5d": 46, "Ni 3d": 21, "Ga 4p": 17, "Ga 4s": 9, "the rest": 7}, "states_at_the_fermi_level_per_eV_per_atom_of_its_element": {"Ni 3d": 0.75, "Ir 5d": 0.41, "Ga 4s": 0.061, "Ga 4p": 0.12}}, "structure": {"cell": {"a": 2.987, "c": 15.108}, "sites": [["Ni", "1a", 0, 0, 0], ["Ir", "2g", 0, 0, 0.1945], ["Ir", "2g", 0, 0, 0.3986], ["Ga", "1d", 0.5, 0.5, 0.5], ["Ga", "2h", 0.5, 0.5, 0.0896], ["Ga", "2h", 0.5, 0.5, 0.2953]], "relaxed_in": "r²SCAN", "starting_structure": "a calculated one from the Alexandria database"}, "ground_state": {"method": "r²SCAN", "program": "our DFT code", "energy_above_hull_meV_per_atom": 26, "magnetic_order": "none"}, "notes_on_the_results": {"notes": ["Within 1.5 eV of the Fermi level the density of states, per eV and atom and averaged over about 0.1 eV, is highest (0.84) at the lower end of that range. Within 1.5 eV of the Fermi level it is lowest (0.21) at −0.40 eV."]}, "run_times": {"this_property": ["Our DFT code, r²SCAN single point with density of states (10 atoms, 432 k-points, 2,420-point k-mesh for the density of states): 18 s on 16 vCPUs (AMD EPYC)."]}}